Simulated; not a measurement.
{"formula": "Fe5C2", "space_group": "C2/c", "property": "Bader charges", "method": {"name": "r²SCAN, with Bader's analysis of the density", "program": "our DFT code", "known_error": "In our tests on over 100 crystals, our DFT code's and VASP's mean charges of an element differed by 0.01 e in the median, and by about 0.3 e at most, in perchlorates, where our DFT code's match a calculation with all the electrons."}, "notes": ["Sites are numbered by element in the order of the structure's list, and are given only where an element's atoms differ by 0.05 e or more.", "A Bader charge is not an oxidation state: in a salt it's usually smaller, and in an alloy it also counts how the atoms share the space.", "Our own script averages the atoms' charges, and gives any maximum of the density on a bond between two like atoms of a non-metal or metalloid to those atoms.", "Electrons between the atoms, as in an electride, count as an atom's unless the density has a maximum there.", "The remaining notes are on the crystal's structure and ground state.", "r²SCAN puts the magnetic metals Cr, Fe and Co too low in energy beside many of their compounds, so one that has been made can seem unstable, most of all where that element is among its competing phases.", "r²SCAN can give a metal moments that are too large, or that the real one lacks, and can choose the wrong order."], "structure": {"cell": {"a": 11.334, "b": 4.614, "c": 5.08, "beta": 98.42}, "sites": [["Fe", "4e", 0, 0.0777, 0.25], ["Fe", "8f", 0.095, 0.42, 0.9152], ["Fe", "8f", 0.2174, 0.0909, 0.3131], ["C", "8f", 0.1126, 0.1911, 0.585]], "relaxed_in": "r²SCAN", "starting_structure": "a calculated one from the Materials Project"}, "values": {"mean_charges_e": {"Fe": 0.52, "C": -1.31}, "charges_of_unlike_sites_e": {"Fe1": 0.6, "Fe2": 0.51, "Fe3": 0.5}, "mean_basin_volumes_Å3": {"Fe": 9.6, "C": 8.8}}, "ground_state": {"method": "r²SCAN", "program": "our DFT code", "energy_above_hull_meV_per_atom": 173, "magnetic_order": "ferromagnetic"}, "run_times": {"this_property": ["Our DFT code, r²SCAN single point with Bader charges (14 atoms, 720 k-points, spin-polarised): 1.8 min on 16 vCPUs (Intel Xeon)."]}}